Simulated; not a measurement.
{"formula": "LuFe2", "space_group": "Fd-3m", "property": "surface energy and work function", "of": {"face": "(1 1 1)", "termination": "half a plane of Fe, with Lu at 0.52 Å beneath it as cut"}, "method": {"name": "r²SCAN on a slab", "program": "dft", "known_error": "In our r²SCAN tests on four faces of Fe and Ni, work functions were 0.25 to 1.0 eV too low, and Fe's mean surface energy matched measurement; other magnets' are untested."}, "notes": ["The slab was started in the crystal's magnetic order, and no other was tried at the face.", "The surface stress is rough: in our test on one face of a metal, it went from 0.8 to 1.9 N/m with the mesh and the thickness.", "The moments are sizes, for each element's outermost atoms, however deep those lie. Each is within a sphere whose radius is about 0.4 of its atom's shortest bond, so a change in that bond at the face changes the value by that alone.", "The cut leaves half of one plane on each side, and a face that ends in a whole plane can have very different values.", "The cut breaks 39.9 Lu–Fe (2.99 Å), 13.3 Fe–Fe (2.55 Å) and 13.3 Lu–Lu (3.12 Å) bonds per nm², for the two new faces together.", "The slab is bare and stoichiometric. A learned potential (PET-OMat) chose its cut and starting positions, from which r²SCAN relaxed it. A reconstruction may have been missed, and no other thickness was tried.", "The remaining notes are on the crystal's structure and ground state.", "r²SCAN puts the magnetic metals Cr, Fe and Co too low in energy beside many of their compounds, so one that has been made can seem unstable, most of all where that element is among its competing phases.", "r²SCAN can give a metal moments that are too large, or that the real one lacks, and can choose the wrong order."], "structure": {"origin_choice": 2, "cell": {"a": 7.214}, "sites": [["Lu", "8a", 0.125, 0.125, 0.125], ["Fe", "16d", 0.5, 0.5, 0.5]], "relaxed_in": "r²SCAN", "starting_structure": "a calculated one from the Materials Project", "slab": {"atoms": 36, "thickness_A": 12.5, "surface_cell": {"a": 5.1, "b": 8.84, "gamma": 90.0}}}, "values": {"surface_energy_J_per_m2": 1.77, "work_function_eV": 3.03, "tensile_surface_stress_averaged_over_directions_N_per_m": 2.2, "outer_atoms_move_out_from_slab_middle_A": {"Fe": -0.24}, "moment_within_spheres_of_topmost_atoms_μB": {"Fe": 2.7, "Lu": 0.28}, "their_moment_within_spheres_in_the_crystal_μB": {"Fe": 2.51, "Lu": 0.47}}, "ground_state": {"method": "r²SCAN", "program": "dft", "energy_above_hull_meV_per_atom": 5, "magnetic_order": "ferromagnetic"}, "notes_on_the_results": {"notes": ["Another cut of this face gives 1.81 J/m², as the mean of its two sides."]}, "run_times": {"this_property": ["The learned potential PET-OMat, first guess at the structure, which DFT may not use (6 atoms): 8 s on 4 vCPUs (AMD EPYC).", "The learned potential PET-OMat, screening and relaxations of candidate slabs, 3 runs (at most 96 atoms): from 58 s (1 face) to 3.5 min (7 faces) on 16 vCPUs (AMD EPYC), summing to 5.5 min.", "r²SCAN relaxation in a fixed cell, 7 runs (spin-polarised, cell with vacuum): from 47 s (18 atoms, 64 k-points, 4 steps) to 7.3 min (60 atoms, 20 k-points, 5 steps) on 16 vCPUs (AMD EPYC), summing to 22 min.", "r²SCAN single point, 11 runs (spin-polarised): from 33 s (18 atoms, 121 k-points, cell with vacuum) to 7.4 min (60 atoms, 48 k-points, cell with vacuum) on 16 vCPUs (AMD EPYC), summing to 34 min.", "r²SCAN single point, 3 runs (6 atoms, spin-polarised): from 2.1 min (1,936 k-points) to 4.0 min (2,288 k-points) on 4 vCPUs (Intel Xeon), summing to 8.2 min.", "Together these used 17 vCPU-hours.", "These runs were for 7 cuts of its faces together."]}}